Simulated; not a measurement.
{"formula": "Sr3YbRhO6", "space_group": "R-3c", "property": "band gap", "method": {"name": "HSE06, without phonons or spin–orbit coupling", "program": "dft", "known_error": "We have no test on such magnets, and in our tests on 44 magnetic insulators of 3d metals HSE06 missed the measured gap by 0.7 eV on average."}, "notes": ["HSE06 with spin–orbit coupling isn't set up here for magnets.", "Spin–orbit coupling, which is left out, splits a partly filled f shell, and may change this gap markedly.", "Coordinates of k are in the reciprocal axes of the conventional cell.", "The remaining notes are on the crystal's structure and ground state.", "r²SCAN binds trivalent Yb too weakly, by about 0.6 eV for each Yb atom beyond its usual error, and divalent YbCl₂ by 0.4, in our tests against measurement. It also puts Yb's filled 4f levels too high, which narrows the gap of a compound of divalent Yb or closes it.", "r²SCAN can choose the wrong magnetic order, or give one to a crystal that really has none."], "structure": {"cell": {"a": 9.757, "c": 11.245}, "sites": [["Sr", "18e", 0.3692, 0, 0.25], ["Yb", "6a", 0, 0, 0.25], ["Rh", "6b", 0, 0, 0], ["O", "36f", 0.0228, 0.1781, 0.387]], "relaxed_in": "r²SCAN", "starting_structure": "a calculated one from the Materials Project"}, "values": {"band_gap_eV": 3.63, "gap_type": "indirect, but nearly direct", "valence_top_at": "Γ", "conduction_bottom_at": "zone-boundary point k = (0.5, 0, 0.5)", "least_direct_gap_eV": 3.64, "least_direct_gap_at": "Γ", "band_gap_with_spin_orbit_eV": null, "sizes_of_the_largest_moments_within_atomic_spheres_μB": {"Yb": 0.98}}, "ground_state": {"method": "r²SCAN", "program": "dft", "energy_above_hull_meV_per_atom": 0, "band_gap_eV": 0.6, "magnetic_order": "antiferromagnetic"}, "run_times": {"this_property": ["HSE06 single point with band energies (22 atoms, 3×3×3 k-mesh, bands at 6 k-points, spin-polarised): 5.2 min on 16 vCPUs (AMD EPYC)."]}}